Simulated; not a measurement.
{"formula": "La2Pd3Zn2", "space_group": "Cmcm", "property": "orbital make-up of the electronic states", "method": {"name": "r²SCAN, with Löwdin's projections of the states", "program": "our DFT code", "known_error": "In our tests on 61 crystals, our DFT code and VASP agreed within 0.05 eV on a centre and 1 point on a share nine times in ten, but another choice of orbitals often changes a share by 10 to 60% of itself, and typically moves a centre by 0.1 eV, or by 0.3 for an early metal's d and 0.7 for a metal's p."}, "notes": ["Our DFT code projects the states on free atoms' orbitals, made orthogonal by Löwdin's method, and our own script averages over energy, so counts and shares are approximate.", "A shell's centre is the mean energy of the middle 80% of its filled states, over all its element's atoms, and its marks are the means around their 10% and 90% points. Its count includes its share of the bonds, so a formally empty shell has one too.", "In our tests against measurement (in arXiv:1505.05245 and arXiv:2007.11150), r²SCAN put the d states of Zn and Cd 1.6 to 3.2 eV too high.", "Energies are from the Fermi level, and states are counted down to −12 eV, or −17 for La 5d and Zn 3d. A shell may have gaps between its marks, so its centre is a mean and needn't be a level. Weight in a distant band can pull a mark far out, and the centre too.", "Densities of states are of both spins, and are converged to about 5%, except beside narrow peaks and in dips. Those at the Fermi level are averaged over about 0.1 eV, so beside a steep edge they take in its tail.", "The rest of the states lies in shells that aren't named, such as most elements' outer s, or in no orbital, as between the atoms. Most metals' empty p shells aren't projected on, so their neighbours' counts and shares take in part of that weight.", "The d shell of La is wide enough to take in part of the neighbours' states, so its weight in the filled states and at the Fermi level can be too high.", "The f shell of La is empty in the free atom, so its count is mixed in from other states, and its weight in the filled states and at the Fermi level depends much on the projection."], "structure": {"cell": {"a": 4.14, "b": 18.957, "c": 7.496}, "sites": [["La", "4c", 0, 0.0655, 0.25], ["La", "4c", 0, 0.8462, 0.25], ["Pd", "4c", 0, 0.2251, 0.25], ["Pd", "8f", 0, 0.434, 0.0593], ["Zn", "8f", 0, 0.3049, 0.5572]], "relaxed_in": "r²SCAN", "starting_structure": "a calculated one from the Alexandria database"}, "values": {"filled_shells": {"La 5d": {"electrons_per_atom": 2.2, "centre_eV": -2.56, "lower_mark_eV": -5.1, "upper_mark_eV": -0.4}, "La 4f": {"electrons_per_atom": 0.2, "centre_eV": -2.11, "lower_mark_eV": -4.2, "upper_mark_eV": -0.3}, "Pd 4d": {"electrons_per_atom": 9.4, "centre_eV": -3.29, "lower_mark_eV": -4.3, "upper_mark_eV": -2.2}, "Zn 3d": {"electrons_per_atom": 10.0, "centre_eV": -7.38, "lower_mark_eV": -7.6, "upper_mark_eV": -7.1}}, "states_at_the_fermi_level_per_eV_per_atom": 0.54, "mean_states_per_eV_per_atom_in_ranges_from_the_fermi_level": {"−1.5 to 0 eV": 0.38, "−0.3 to 0 eV": 0.42, "0 to 0.3 eV": 0.6, "0 to 1.5 eV": 0.7}, "shares_at_the_fermi_level_percent": {"La 5d": 47, "Pd 4d": 11, "La 4f": 6, "the rest": 36}, "states_at_the_fermi_level_per_eV_per_atom_of_its_element": {"La 5d": 0.89, "La 4f": 0.1, "Pd 4d": 0.14, "Zn 3d": 0.007}}, "ground_state": {"method": "r²SCAN", "program": "our DFT code", "energy_above_hull_meV_per_atom": 9, "magnetic_order": "none"}, "notes_on_the_results": {"notes": ["Within 1.5 eV of the Fermi level the density of states, per eV and atom and averaged over about 0.1 eV, is highest (1.05) at the upper end of that range. Within 1.5 eV of the Fermi level it is lowest (0.29) at −0.80 eV."]}, "run_times": {"this_property": ["Our DFT code, r²SCAN single point with density of states (14 atoms, 405 k-points, 2,304-point k-mesh for the density of states): 91 s on 16 vCPUs (AMD EPYC)."]}}